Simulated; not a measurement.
{"formula": "Pd6SnAs", "space_group": "P4/mmm", "property": "electric field gradients and quadrupole couplings", "method": {"name": "r²SCAN", "program": "dft", "known_error": "In our tests on 74 crystals, 83 quadrupole couplings of various elements lay typically 10% from the measured ones, and within 25% four times in five, though small ones can be far off."}, "notes": ["The gradients are for atoms at rest. Vzz is the tensor's principal value of largest size. A coupling is the size of eQVzz/h, for the isotope's tabulated quadrupole moment Q (Stone, IAEA, INDC(NDS)-0833, 2021). A site's number counts its element's sites in the structure's order.", "Spin–orbit coupling is left out, which can move the gradients at and beside Sn. In our tests it moved some heavy elements' by next to nothing, and Bi's in Bi₂Se₃ by over half."], "caution": "Some of these results are doubtful; see the notes after them.", "structure": {"cell": {"a": 3.969, "c": 7.914}, "sites": [["Pd", "1a", 0, 0, 0], ["Pd", "1b", 0, 0, 0.5], ["Pd", "4i", 0, 0.5, 0.2549], ["Sn", "1c", 0.5, 0.5, 0], ["As", "1d", 0.5, 0.5, 0.5]], "relaxed_in": "r²SCAN", "starting_structure": "a calculated one from the Alexandria database"}, "values": {"sites": {"Pd1": {"Vzz_1e21_V_per_m2": null}, "Pd2": {"Vzz_1e21_V_per_m2": null}, "Pd3": {"Vzz_1e21_V_per_m2": null}, "Sn": {"Vzz_1e21_V_per_m2": -0.28, "asymmetry": 0.0}, "As": {"Vzz_1e21_V_per_m2": 1.83, "asymmetry": 0.0, "Vzz_axis": "along c", "isotope": "75As", "quadrupole_coupling_size_MHz": 13.8, "highest_NQR_line_MHz": 6.9}}}, "ground_state": {"method": "r²SCAN", "program": "dft", "energy_above_hull_meV_per_atom": 105, "magnetic_order": "none"}, "notes_on_the_results": {"notes": ["In 10²¹ V/m², Vzz comes out as −7.39 (asymmetry 0.00) at Pd1, −8.57 (asymmetry 0.00) at Pd2 and −8.14 (asymmetry 0.07) at Pd3. That isn't given as a value, since it's what is left of large parts that cancel, on which our codes have disagreed.", "By Löwdin's projections, As's p orbital along the axis of Vzz holds 1.07 electrons, and the two across it 1.11 each on average. These counts move charge from anions to cations, so they compare only between sites with like neighbours, and to about 0.03 electron. In our tests an imbalance of under 0.2 electron followed the gradient poorly.", "At Sn, a coarser mesh of k-points may change the gradient by up to a quarter, or by 0.04 × 10²¹ V/m² where it is small."]}, "run_times": {"this_property": ["r²SCAN single point with electric field gradients (8 atoms, 3,150 k-points): 17 s on 16 vCPUs (AMD EPYC).", "r²SCAN single point with electric field gradients (8 atoms, 1,536 k-points): 33 s on 4 vCPUs (AMD EPYC).", "r²SCAN single point (8 atoms, 810 k-points): 25 s on 4 vCPUs (AMD EPYC).", "Together these used 8.4 vCPU-minutes."]}}